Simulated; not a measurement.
{"material": "amorphous Al₁O₁.₀₉N₀.₂₇ on GaAs", "family": "amorphous insulators on silicon, germanium and other cubic channels", "design": {"channel": "GaAs", "host": "Al", "guest": null, "share": 0.3, "nitrogen": 0.2}, "what": "one periodic stack of amorphous Al₁O₁.₀₉N₀.₂₇ and GaAs(001), with two interfaces", "formula": "Al69Ga48As40N21O84", "method": "A stack is periodic, with two abrupt interfaces on GaAs(001), and has no native oxide, interlayer, hydrogen or fixed charge. Both of the channel's faces end in Ga. The insulator has just enough extra anions to take the electrons of the faces' cut bonds. The insulator was melted and quenched between the faces by the learned potential PET-MAD, with every mass set to 25 u, under restraints that keep the channel whole, its back bonds free of anions, the anions apart and the film unpolarised. Then r²SCAN relaxed it for up to about eight steps at one k-point, with the channel's inner planes held, and lined up the two sides by the potentials at their atoms. The insulator's edges are medians over 6 cells of the glass alone, which PET-MAD quenched and r²SCAN relaxed. They are from PBE0 with 1/ε∞ of exact exchange, in one snapshot of PET-MAD's zero-point and 300 K vibrations. The channel's edges are HSE06's at r²SCAN's lattice, with the valence edge raised as spin–orbit coupling raises r²SCAN's. The code is our DFT code, but for the channel's lattice and spin–orbit shift and the glass's ε∞, which are VASP's.", "check_against_measurements": {"summary": "This method failed its check, against internal photoemission from one group on 12 channels and photoemission from seven groups on silicon. Between channels, a change in the insulator's conduction edge over the channel's valence edge was 0.68 eV off (root mean square), where 0.5 was allowed and predicting no change gives 0.70. A change of insulator was 0.69 eV off for electrons, against 0.64, and 0.87 for holes, against 0.92. Without silica, both were about twice as far off as predicting no change. Against internal photoemission, the conduction edges of insulators other than silica lay 0.5 eV too low on silicon, on average, and 0.5 eV too high on germanium. Barriers for holes were 0.7 eV too high on average, and Al₂O₃'s and HfO₂'s on silicon 0.9 to 2.3 eV too high. Nine of the alloy channels weren't compared, SiGe among them. The channel's gap, which the barrier for electrons subtracts, is unchecked, as are the density, the permittivity and the bonds.", "properties": {}}, "caveats": ["The potential feels no long-range field, and it sets where the ions near the interface end up, and so the interface's dipole. Melting eight pairs again in r²SCAN moved their mean barriers by up to 0.7 eV, and the standard errors leave that out.", "A stack has a gap if r²SCAN gives it over 0.3 eV at its one k-point. The others are averaged in, and the mean is unsound if they are the majority.", "By our own rule, a cell is partly crystallised if its cations' strongest Bragg peak is over half a perfect crystal's. Glassy ones have 0.15 to 0.4 of it, and some lie between.", "The hybrid's gaps of these glasses can miss those of real films by about 2 eV either way. Silica's is 9.9 eV against a measured 8.9 (Afanas'ev and Stesmans, 2000)."], "against_photoemission": "This very pair wasn't compared. In the check's Al₂O₃ on GaAs, the insulator's conduction edge over the channel's valence edge is 0.12 eV below one group's measured value, and the barrier for holes is 1.19 eV above what follows from that group's gap of the insulator. Nitrogen moves the valence edge, and this design may miss by another amount.", "this_stack": {"electron_barrier_ev": 1.488, "hole_barrier_ev": 3.206, "r2scan_gap_at_one_k_point_ev": 1.505}, "mean_of_all_stacks": {"electron_barrier_ev": 1.871, "hole_barrier_ev": 2.823, "percent_with_a_gap": 90.0}, "partly_crystallised": false, "strongest_bragg_peak_of_the_cations": 0.142, "mean_atom_of_the_channel_faces": {"bonds_to_insulator_anions": 2.0, "bonds_to_insulator_cations": 0.25, "bonds_along_the_face": 0.0, "share_with_under_four_bonds": 0.062}, "largest_force_left_ev_angstrom": 0.097, "quench_ps": 13.8, "structure_from_learned_potential": {"lattice_angstrom": [[11.336, 0.0, 0.0], [0.0, 11.336, 0.0], [0.0, 0.0, 33.304]], "sites_fractional": [["Ga", 0.0537, 0.0305, 0.42], ["Ga", 0.262, 0.2552, 0.4132], ["Ga", 0.0492, 0.5541, 0.4368], ["Ga", 0.2808, 0.7198, 0.4299], ["Ga", 0.5268, 0.0568, 0.4381], ["Ga", 0.7431, 0.2509, 0.4263], ["Ga", 0.4522, 0.4545, 0.4334], ["Ga", 0.7613, 0.7606, 0.4233], ["As", 0.1207, 0.3934, 0.3853], ["As", 0.3966, 0.1249, 0.3802], ["As", 0.1526, 0.8709, 0.3862], ["As", 0.3861, 0.6072, 0.3812], ["As", 0.6231, 0.3827, 0.3864], ["As", 0.8826, 0.1276, 0.3863], ["As", 0.6246, 0.8928, 0.3893], ["As", 0.8942, 0.6315, 0.3876], ["Ga", 0.0017, 0.2587, 0.3423], ["Ga", 0.2602, 0.0025, 0.3408], ["Ga", 0.0104, 0.7581, 0.3423], ["Ga", 0.2489, 0.5017, 0.3396], ["Ga", 0.5099, 0.2578, 0.3397], ["Ga", 0.7516, 0.0019, 0.3422], ["Ga", 0.5046, 0.7537, 0.343], ["Ga", 0.7548, 0.5034, 0.3432], ["As", 0.125, 0.125, 0.2979], ["As", 0.375, 0.375, 0.2979], ["As", 0.125, 0.625, 0.2979], ["As", 0.375, 0.875, 0.2979], ["As", 0.625, 0.125, 0.2979], ["As", 0.875, 0.375, 0.2979], ["As", 0.625, 0.625, 0.2979], ["As", 0.875, 0.875, 0.2979], ["Ga", 0.0, 0.0, 0.2553], ["Ga", 0.25, 0.25, 0.2553], ["Ga", 0.0, 0.5, 0.2553], ["Ga", 0.25, 0.75, 0.2553], ["Ga", 0.5, 0.0, 0.2553], ["Ga", 0.75, 0.25, 0.2553], ["Ga", 0.5, 0.5, 0.2553], ["Ga", 0.75, 0.75, 0.2553], ["As", 0.125, 0.375, 0.2127], ["As", 0.375, 0.125, 0.2127], ["As", 0.125, 0.875, 0.2127], ["As", 0.375, 0.625, 0.2127], ["As", 0.625, 0.375, 0.2127], ["As", 0.875, 0.125, 0.2127], ["As", 0.625, 0.875, 0.2127], ["As", 0.875, 0.625, 0.2127], ["Ga", 0.0, 0.25, 0.1702], ["Ga", 0.25, 0.0, 0.1702], ["Ga", 0.0, 0.75, 0.1702], ["Ga", 0.25, 0.5, 0.1702], ["Ga", 0.5, 0.25, 0.1702], ["Ga", 0.75, 0.0, 0.1702], ["Ga", 0.5, 0.75, 0.1702], ["Ga", 0.75, 0.5, 0.1702], ["As", 0.125, 0.125, 0.1276], ["As", 0.375, 0.375, 0.1276], ["As", 0.125, 0.625, 0.1276], ["As", 0.375, 0.875, 0.1276], ["As", 0.625, 0.125, 0.1276], ["As", 0.875, 0.375, 0.1276], ["As", 0.625, 0.625, 0.1276], ["As", 0.875, 0.875, 0.1276], ["Ga", 0.9992, 0.001, 0.0827], ["Ga", 0.252, 0.2464, 0.0862], ["Ga", 0.9971, 0.5003, 0.0865], ["Ga", 0.245, 0.7548, 0.0869], ["Ga", 0.5001, 0.0048, 0.085], ["Ga", 0.7451, 0.2563, 0.0838], ["Ga", 0.4931, 0.5066, 0.0876], ["Ga", 0.7509, 0.7553, 0.085], ["As", 0.139, 0.3866, 0.0457], ["As", 0.3736, 0.1262, 0.0409], ["As", 0.1265, 0.8673, 0.0398], ["As", 0.3708, 0.6363, 0.0458], ["As", 0.602, 0.3778, 0.0458], ["As", 0.8774, 0.131, 0.0381], ["As", 0.6281, 0.8854, 0.0411], ["As", 0.8776, 0.6274, 0.0442], ["Ga", 0.0205, 0.2651, 0.0045], ["Ga", 0.2849, 0.9601, 0.0013], ["Ga", 0.0226, 0.7197, 0.9974], ["Ga", 0.2487, 0.5233, 0.0001], ["Ga", 0.443, 0.288, 0.9948], ["Ga", 0.7269, 0.0267, 0.9963], ["Ga", 0.4961, 0.7561, 0.0029], ["Ga", 0.7069, 0.5356, 0.0133], ["Al", 0.017, 0.0597, 0.698], ["Al", 0.3604, 0.9101, 0.9215], ["O", 0.1548, 0.4391, 0.8217], ["Al", 0.9257, 0.169, 0.6383], ["Al", 0.2347, 0.3268, 0.7988], ["Al", 0.3729, 0.3503, 0.6376], ["Al", 0.4962, 0.5513, 0.7069], ["Al", 0.6208, 0.3564, 0.868], ["O", 0.688, 0.2982, 0.6736], ["Al", 0.6573, 0.2581, 0.5062], ["Al", 0.6018, 0.7543, 0.782], ["Al", 0.9592, 0.5579, 0.5399], ["Al", 0.1029, 0.8509, 0.8641], ["N", 0.4809, 0.468, 0.651], ["O", 0.3678, 0.4268, 0.9751], ["O", 0.0728, 0.3884, 0.9016], ["Al", 0.1853, 0.4515, 0.8729], ["O", 0.4211, 0.7648, 0.4582], ["Al", 0.5795, 0.7976, 0.5741], ["O", 0.06, 0.0963, 0.6458], ["O", 0.0294, 0.4519, 0.6692], ["O", 0.1153, 0.2019, 0.9569], ["Al", 0.7706, 0.5201, 0.8109], ["Al", 0.8712, 0.7366, 0.9203], ["Al", 0.7712, 0.1391, 0.9097], ["O", 0.8263, 0.002, 0.5353], ["Al", 0.2151, 0.1244, 0.7579], ["N", 0.5723, 0.4724, 0.909], ["Al", 0.7479, 0.0722, 0.572], ["Al", 0.74, 0.1829, 0.7018], ["O", 0.5959, 0.639, 0.9832], ["O", 0.1139, 0.6768, 0.67], ["Al", 0.0869, 0.9458, 0.6301], ["Al", 0.6529, 0.6002, 0.9341], ["O", 0.9828, 0.8415, 0.6123], ["Al", 0.1975, 0.0873, 0.8381], ["Al", 0.9904, 0.2063, 0.782], ["Al", 0.5256, 0.1345, 0.9292], ["Al", 0.3757, 0.2669, 0.8696], ["O", 0.7152, 0.7774, 0.7418], ["O", 0.9276, 0.157, 0.9007], ["O", 0.1609, 0.6502, 0.4568], ["Al", 0.449, 0.8814, 0.6495], ["N", 0.5043, 0.8939, 0.7533], ["N", 0.6885, 0.3651, 0.8178], ["N", 0.6038, 0.846, 0.6642], ["Al", 0.533, 0.6673, 0.4791], ["O", 0.1024, 0.7393, 0.8246], ["Al", 0.9181, 0.0626, 0.8548], ["Al", 0.8482, 0.785, 0.5925], ["Al", 0.5927, 0.9943, 0.8558], ["Al", 0.8098, 0.3395, 0.5818], ["O", 0.0811, 0.5223, 0.5764], ["O", 0.3684, 0.3088, 0.8207], ["Al", 0.7042, 0.5554, 0.5717], ["Al", 0.3768, 0.1111, 0.691], ["O", 0.9278, 0.5454, 0.8252], ["O", 0.6163, 0.0653, 0.6021], ["O", 0.0585, 0.1086, 0.7465], ["Al", 0.2445, 0.1445, 0.9347], ["Al", 0.7692, 0.6329, 0.7233], ["Al", 0.9712, 0.762, 0.6663], ["O", 0.3596, 0.624, 0.9291], ["O", 0.6934, 0.0324, 0.694], ["Al", 0.2424, 0.517, 0.5843], ["Al", 0.2075, 0.8886, 0.706], ["O", 0.446, 0.2631, 0.6049], ["O", 0.5967, 0.8504, 0.8347], ["O", 0.2479, 0.9975, 0.9478], ["O", 0.7361, 0.2929, 0.9017], ["O", 0.5016, 0.2684, 0.5185], ["O", 0.2404, 0.8061, 0.7525], ["Al", 0.0011, 0.6399, 0.8608], ["Al", 0.4596, 0.5674, 0.6077], ["Al", 0.6461, 0.4358, 0.655], ["Al", 0.739, 0.7446, 0.5061], ["N", 0.4768, 0.5222, 0.4825], ["Al", 0.0105, 0.265, 0.9242], ["N", 0.6783, 0.645, 0.8172], ["Al", 0.4723, 0.1182, 0.6036], ["N", 0.4786, 0.9978, 0.8986], ["Al", 0.4095, 0.2978, 0.7315], ["Al", 0.4859, 0.4287, 0.5259], ["N", 0.7155, 0.7253, 0.9096], ["Al", 0.2193, 0.6743, 0.9218], ["O", 0.0252, 0.0188, 0.4777], ["O", 0.2623, 0.2786, 0.7504], ["Al", 0.324, 0.9221, 0.572], ["N", 0.8305, 0.6694, 0.5507], ["O", 0.8243, 0.7256, 0.6415], ["O", 0.1344, 0.204, 0.8082], ["O", 0.7386, 0.223, 0.5543], ["O", 0.7648, 0.5058, 0.7567], ["Al", 0.0444, 0.5668, 0.7025], ["N", 0.5808, 0.7807, 0.5199], ["O", 0.7428, 0.4506, 0.6116], ["Al", 0.0622, 0.4102, 0.6215], ["O", 0.9714, 0.3499, 0.7717], ["N", 0.4573, 0.0231, 0.4855], ["Al", 0.7121, 0.1922, 0.803], ["O", 0.8938, 0.1591, 0.6911], ["O", 0.3589, 0.3312, 0.447], ["O", 0.9681, 0.7849, 0.8809], ["O", 0.5012, 0.6631, 0.7511], ["O", 0.9782, 0.5119, 0.4876], ["O", 0.2214, 0.9303, 0.6098], ["O", 0.9542, 0.3625, 0.963], ["Al", 0.6613, 0.3852, 0.7604], ["O", 0.3917, 0.8515, 0.9732], ["O", 0.8774, 0.4263, 0.5459], ["O", 0.9428, 0.2992, 0.6104], ["O", 0.3464, 0.6026, 0.7038], ["O", 0.32, 0.4016, 0.8925], ["Al", 0.2711, 0.6758, 0.6648], ["N", 0.5878, 0.0948, 0.8126], ["O", 0.3835, 0.1905, 0.95], ["O", 0.9278, 0.588, 0.9093], ["O", 0.2554, 0.1661, 0.8809], ["O", 0.3592, 0.2638, 0.6821], ["O", 0.7635, 0.0344, 0.8698], ["N", 0.6807, 0.079, 0.9485], ["O", 0.2298, 0.8192, 0.8992], ["Al", 0.6891, 0.9758, 0.6397], ["O", 0.6859, 0.6665, 0.4624], ["O", 0.8238, 0.0671, 0.6198], ["Al", 0.0145, 0.4966, 0.9389], ["O", 0.4369, 0.0405, 0.6507], ["Al", 0.668, 0.6997, 0.6493], ["O", 0.7156, 0.2379, 0.7511], ["O", 0.7175, 0.8745, 0.5916], ["O", 0.0053, 0.2548, 0.5], ["Al", 0.1163, 0.159, 0.4887], ["O", 0.1459, 0.5971, 0.8825], ["O", 0.3094, 0.6279, 0.6159], ["O", 0.2231, 0.3948, 0.6185], ["N", 0.0972, 0.575, 0.7541], ["O", 0.3179, 0.8432, 0.5291], ["O", 0.5164, 0.4095, 0.7382], ["O", 0.9159, 0.662, 0.7067], ["O", 0.8321, 0.8352, 0.4745], ["N", 0.0695, 0.0006, 0.8513], ["Al", 0.396, 0.7694, 0.7329], ["Al", 0.3917, 0.1407, 0.516], ["O", 0.3884, 0.4907, 0.5647], ["O", 0.2436, 0.1731, 0.5147], ["O", 0.2516, 0.0423, 0.7133], ["N", 0.0525, 0.9022, 0.6874], ["O", 0.4546, 0.1463, 0.7369], ["Al", 0.6677, 0.3715, 0.9415], ["O", 0.1533, 0.1517, 0.4368], ["O", 0.3029, 0.0557, 0.7974], ["Al", 0.4741, 0.0405, 0.7779], ["O", 0.4518, 0.8558, 0.5977], ["Al", 0.1449, 0.7076, 0.7758], ["O", 0.8732, 0.1479, 0.8113], ["Al", 0.8935, 0.9637, 0.4929], ["Al", 0.0281, 0.4788, 0.7891], ["Al", 0.6682, 0.7362, 0.8592], ["O", 0.6506, 0.1573, 0.4611], ["Al", 0.4351, 0.8711, 0.4977], ["O", 0.7476, 0.4906, 0.9611], ["Al", 0.9119, 0.3682, 0.4966], ["O", 0.9212, 0.7942, 0.9648], ["O", 0.7733, 0.3314, 0.4769], ["Al", 0.4157, 0.4828, 0.9259], ["N", 0.3352, 0.8205, 0.6814], ["O", 0.52, 0.2421, 0.8848], ["Al", 0.6318, 0.8945, 0.7166], ["N", 0.1251, 0.602, 0.9668], ["N", 0.5985, 0.6524, 0.6], ["N", 0.6571, 0.5794, 0.687], ["O", 0.5784, 0.2713, 0.965], ["O", 0.6331, 0.4501, 0.5424], ["O", 0.3931, 0.0615, 0.5638]]}, "structure_after_r2scan": {"lattice_angstrom": [[11.336, 0.0, 0.0], [0.0, 11.336, 0.0], [0.0, 0.0, 33.304]], "sites_fractional": [["Ga", 0.0441, 0.0249, 0.4175], ["Ga", 0.2534, 0.2504, 0.4112], ["Ga", 0.0395, 0.5497, 0.4352], ["Ga", 0.2714, 0.7181, 0.4273], ["Ga", 0.5191, 0.0592, 0.4367], ["Ga", 0.7342, 0.2481, 0.4255], ["Ga", 0.4444, 0.4523, 0.4301], ["Ga", 0.7523, 0.7558, 0.4214], ["As", 0.1146, 0.3913, 0.3844], ["As", 0.391, 0.1227, 0.3787], ["As", 0.1477, 0.8678, 0.3851], ["As", 0.3809, 0.6064, 0.3794], ["As", 0.6185, 0.3812, 0.3851], ["As", 0.8757, 0.1266, 0.3855], ["As", 0.6197, 0.8926, 0.3887], ["As", 0.8876, 0.629, 0.3863], ["Ga", 0.9987, 0.2561, 0.3419], ["Ga", 0.2569, 0.9997, 0.3401], ["Ga", 0.0071, 0.7553, 0.3419], ["Ga", 0.2453, 0.4981, 0.339], ["Ga", 0.5069, 0.2556, 0.3392], ["Ga", 0.7489, 0.9997, 0.3419], ["Ga", 0.5026, 0.7527, 0.3429], ["Ga", 0.7517, 0.5011, 0.3428], ["As", 0.125, 0.125, 0.2979], ["As", 0.375, 0.375, 0.2979], ["As", 0.125, 0.625, 0.2979], ["As", 0.375, 0.875, 0.2979], ["As", 0.625, 0.125, 0.2979], ["As", 0.875, 0.375, 0.2979], ["As", 0.625, 0.625, 0.2979], ["As", 0.875, 0.875, 0.2979], ["Ga", 0.0, 0.0, 0.2553], ["Ga", 0.25, 0.25, 0.2553], ["Ga", 0.0, 0.5, 0.2553], ["Ga", 0.25, 0.75, 0.2553], ["Ga", 0.5, 0.0, 0.2553], ["Ga", 0.75, 0.25, 0.2553], ["Ga", 0.5, 0.5, 0.2553], ["Ga", 0.75, 0.75, 0.2553], ["As", 0.125, 0.375, 0.2127], ["As", 0.375, 0.125, 0.2127], ["As", 0.125, 0.875, 0.2127], ["As", 0.375, 0.625, 0.2127], ["As", 0.625, 0.375, 0.2127], ["As", 0.875, 0.125, 0.2127], ["As", 0.625, 0.875, 0.2127], ["As", 0.875, 0.625, 0.2127], ["Ga", 0.0, 0.25, 0.1702], ["Ga", 0.25, 0.0, 0.1702], ["Ga", 0.0, 0.75, 0.1702], ["Ga", 0.25, 0.5, 0.1702], ["Ga", 0.5, 0.25, 0.1702], ["Ga", 0.75, 0.0, 0.1702], ["Ga", 0.5, 0.75, 0.1702], ["Ga", 0.75, 0.5, 0.1702], ["As", 0.125, 0.125, 0.1276], ["As", 0.375, 0.375, 0.1276], ["As", 0.125, 0.625, 0.1276], ["As", 0.375, 0.875, 0.1276], ["As", 0.625, 0.125, 0.1276], ["As", 0.875, 0.375, 0.1276], ["As", 0.625, 0.625, 0.1276], ["As", 0.875, 0.875, 0.1276], ["Ga", 0.0003, 0.9976, 0.0822], ["Ga", 0.2538, 0.2432, 0.0857], ["Ga", 0.9983, 0.4981, 0.0861], ["Ga", 0.2471, 0.7511, 0.0859], ["Ga", 0.5014, 0.0019, 0.0844], ["Ga", 0.7464, 0.2536, 0.0834], ["Ga", 0.4958, 0.5026, 0.0869], ["Ga", 0.7528, 0.7521, 0.0845], ["As", 0.1368, 0.3792, 0.0443], ["As", 0.3698, 0.1166, 0.0391], ["As", 0.1226, 0.8575, 0.0381], ["As", 0.3689, 0.6265, 0.0442], ["As", 0.6003, 0.3694, 0.0443], ["As", 0.8745, 0.1239, 0.0366], ["As", 0.6256, 0.8771, 0.0401], ["As", 0.8752, 0.6203, 0.0426], ["Ga", 0.0189, 0.2548, 0.0031], ["Ga", 0.2819, 0.9459, 0.9994], ["Ga", 0.0204, 0.7072, 0.9948], ["Ga", 0.2463, 0.511, 0.9982], ["Ga", 0.4394, 0.2745, 0.9926], ["Ga", 0.7232, 0.0165, 0.9947], ["Ga", 0.4946, 0.7452, 0.0015], ["Ga", 0.7049, 0.5263, 0.0114], ["Al", 0.0026, 0.041, 0.696], ["Al", 0.3554, 0.8943, 0.9196], ["O", 0.1492, 0.4206, 0.8194], ["Al", 0.9092, 0.1518, 0.6367], ["Al", 0.2278, 0.3065, 0.7973], ["Al", 0.3585, 0.3315, 0.6357], ["Al", 0.4838, 0.5324, 0.7049], ["Al", 0.6166, 0.3392, 0.8669], ["O", 0.6765, 0.2777, 0.6687], ["Al", 0.6423, 0.2734, 0.5065], ["Al", 0.5898, 0.7376, 0.7794], ["Al", 0.9456, 0.5483, 0.5386], ["Al", 0.0946, 0.8328, 0.8618], ["N", 0.4661, 0.4497, 0.6484], ["O", 0.3639, 0.4135, 0.9725], ["O", 0.0687, 0.3719, 0.8992], ["Al", 0.1813, 0.4349, 0.8708], ["O", 0.4134, 0.7633, 0.4539], ["Al", 0.5634, 0.7821, 0.5711], ["O", 0.0431, 0.0778, 0.6435], ["O", 0.0124, 0.4308, 0.668], ["O", 0.1105, 0.1868, 0.9551], ["Al", 0.7626, 0.5011, 0.8082], ["Al", 0.8655, 0.7187, 0.9176], ["Al", 0.7666, 0.1229, 0.9079], ["O", 0.8148, 0.9925, 0.5335], ["Al", 0.2028, 0.1062, 0.756], ["N", 0.5687, 0.4556, 0.9069], ["Al", 0.7326, 0.0652, 0.5687], ["Al", 0.7234, 0.1641, 0.6992], ["O", 0.5945, 0.6289, 0.9809], ["O", 0.0974, 0.6554, 0.6671], ["Al", 0.0707, 0.9274, 0.6277], ["Al", 0.6477, 0.5846, 0.932], ["O", 0.9666, 0.8226, 0.6104], ["Al", 0.1897, 0.0688, 0.8364], ["Al", 0.9807, 0.1884, 0.7802], ["Al", 0.5205, 0.1176, 0.9272], ["Al", 0.3711, 0.2479, 0.868], ["O", 0.7005, 0.7599, 0.7375], ["O", 0.9226, 0.141, 0.898], ["O", 0.1512, 0.647, 0.4533], ["Al", 0.4307, 0.8639, 0.6457], ["N", 0.4898, 0.8737, 0.7496], ["N", 0.6798, 0.3464, 0.8156], ["N", 0.5855, 0.8272, 0.66], ["Al", 0.52, 0.6634, 0.4759], ["O", 0.0945, 0.7196, 0.8223], ["Al", 0.9111, 0.0445, 0.8527], ["Al", 0.832, 0.7676, 0.5905], ["Al", 0.5851, 0.976, 0.8533], ["Al", 0.8012, 0.3252, 0.5804], ["O", 0.0666, 0.508, 0.5752], ["O", 0.3616, 0.2855, 0.8184], ["Al", 0.6878, 0.5362, 0.5667], ["Al", 0.3637, 0.0915, 0.6885], ["O", 0.9195, 0.5264, 0.823], ["O", 0.5994, 0.0482, 0.5971], ["O", 0.0464, 0.0914, 0.744], ["Al", 0.2392, 0.1287, 0.9331], ["Al", 0.7529, 0.6135, 0.7209], ["Al", 0.9559, 0.7427, 0.6642], ["O", 0.3575, 0.6097, 0.9248], ["O", 0.6756, 0.014, 0.6897], ["Al", 0.2265, 0.5017, 0.583], ["Al", 0.1932, 0.8714, 0.7045], ["O", 0.4283, 0.2464, 0.6017], ["O", 0.5869, 0.8314, 0.8313], ["O", 0.2432, 0.9815, 0.9457], ["O", 0.7319, 0.2772, 0.9003], ["O", 0.4824, 0.2614, 0.5153], ["O", 0.228, 0.7857, 0.7496], ["Al", 0.9948, 0.6207, 0.8589], ["Al", 0.4435, 0.55, 0.6055], ["Al", 0.6308, 0.4167, 0.6521], ["Al", 0.7261, 0.7368, 0.5035], ["N", 0.4601, 0.5199, 0.4798], ["Al", 0.0056, 0.2492, 0.9222], ["N", 0.6721, 0.6283, 0.813], ["Al", 0.4556, 0.1018, 0.6003], ["N", 0.4728, 0.9814, 0.8958], ["Al", 0.3986, 0.2765, 0.7293], ["Al", 0.462, 0.4197, 0.5214], ["N", 0.7107, 0.7061, 0.9056], ["Al", 0.2156, 0.6581, 0.9192], ["O", 0.0151, 0.0115, 0.4752], ["O", 0.2521, 0.2602, 0.7483], ["Al", 0.3072, 0.9071, 0.5679], ["N", 0.8141, 0.6556, 0.5475], ["O", 0.8078, 0.706, 0.6389], ["O", 0.1261, 0.1846, 0.8057], ["O", 0.7264, 0.2153, 0.5518], ["O", 0.7511, 0.4851, 0.7536], ["Al", 0.0281, 0.547, 0.7009], ["N", 0.568, 0.7752, 0.5166], ["O", 0.7236, 0.434, 0.6073], ["Al", 0.049, 0.3926, 0.6205], ["O", 0.9631, 0.3318, 0.7697], ["N", 0.4396, 0.0183, 0.4812], ["Al", 0.7022, 0.1723, 0.8008], ["O", 0.8774, 0.1377, 0.6892], ["O", 0.3536, 0.3277, 0.4432], ["O", 0.9594, 0.7665, 0.8775], ["O", 0.4894, 0.6435, 0.749], ["O", 0.969, 0.507, 0.4864], ["O", 0.2002, 0.914, 0.6039], ["O", 0.9512, 0.3481, 0.961], ["Al", 0.6483, 0.3659, 0.7593], ["O", 0.3895, 0.8385, 0.971], ["O", 0.8645, 0.4156, 0.5441], ["O", 0.9306, 0.2823, 0.6086], ["O", 0.3361, 0.5897, 0.7014], ["O", 0.3173, 0.3854, 0.8894], ["Al", 0.2545, 0.6587, 0.663], ["N", 0.5793, 0.0724, 0.8088], ["O", 0.3786, 0.1767, 0.9468], ["O", 0.9242, 0.5702, 0.907], ["O", 0.2483, 0.1487, 0.8788], ["O", 0.3473, 0.2443, 0.6796], ["O", 0.7556, 0.019, 0.8673], ["N", 0.6749, 0.0609, 0.9461], ["O", 0.2237, 0.8032, 0.8963], ["Al", 0.6723, 0.9581, 0.6354], ["O", 0.6735, 0.6607, 0.4592], ["O", 0.806, 0.0543, 0.6165], ["Al", 0.0119, 0.4812, 0.9372], ["O", 0.4196, 0.0229, 0.6468], ["Al", 0.6515, 0.6804, 0.646], ["O", 0.7008, 0.2193, 0.7484], ["O", 0.7014, 0.8552, 0.5895], ["O", 0.9926, 0.2485, 0.4945], ["Al", 0.1046, 0.1523, 0.4854], ["O", 0.1414, 0.5801, 0.8799], ["O", 0.2946, 0.6114, 0.6142], ["O", 0.2084, 0.3786, 0.6167], ["N", 0.0863, 0.5557, 0.7515], ["O", 0.303, 0.8343, 0.5238], ["O", 0.5044, 0.3892, 0.7357], ["O", 0.8998, 0.6421, 0.704], ["O", 0.8216, 0.8279, 0.4724], ["N", 0.0609, 0.9816, 0.8476], ["Al", 0.3829, 0.7479, 0.7296], ["Al", 0.3777, 0.133, 0.5135], ["O", 0.3706, 0.4769, 0.5619], ["O", 0.2307, 0.17, 0.5115], ["O", 0.2382, 0.0247, 0.7108], ["N", 0.0388, 0.8835, 0.6848], ["O", 0.4437, 0.1252, 0.7337], ["Al", 0.6642, 0.3562, 0.9404], ["O", 0.1439, 0.1455, 0.4336], ["O", 0.2929, 0.036, 0.7946], ["Al", 0.462, 0.02, 0.7755], ["O", 0.4333, 0.8386, 0.5938], ["Al", 0.1354, 0.6864, 0.7739], ["O", 0.8635, 0.1286, 0.8086], ["Al", 0.8846, 0.955, 0.4916], ["Al", 0.0208, 0.4594, 0.7876], ["Al", 0.6612, 0.7174, 0.8557], ["O", 0.6361, 0.1624, 0.4595], ["Al", 0.4238, 0.8667, 0.4944], ["O", 0.7433, 0.4771, 0.9592], ["Al", 0.9015, 0.3634, 0.4942], ["O", 0.9201, 0.7786, 0.961], ["O", 0.7627, 0.3334, 0.4743], ["Al", 0.4115, 0.4675, 0.9234], ["N", 0.3177, 0.8041, 0.6781], ["O", 0.5165, 0.2234, 0.882], ["Al", 0.6151, 0.8757, 0.7127], ["N", 0.1235, 0.5875, 0.9638], ["N", 0.5818, 0.6335, 0.5955], ["N", 0.6421, 0.5603, 0.6837], ["O", 0.5741, 0.2547, 0.9628], ["O", 0.6185, 0.429, 0.5353], ["O", 0.3759, 0.0471, 0.5603]]}, "definitions": "The barrier for holes is the channel's valence edge less the insulator's, and that for electrons is the insulator's conduction edge less the channel's. By our own rule, the glass's valence edge passes over one filled level for every 20 anions, which in oxides usually puts it 0.2 to 0.7 eV under the highest, and with nitrogen can put it further. Its conduction edge passes over up to as many empty levels that are spread over fewer than ten atoms.", "run_times": ["r²SCAN and HSE06 on the channel's crystal in our DFT code (8 atoms): 46 s on 16 vCPUs (Intel Xeon).", "melt, quench and vibrations of the glass with PET-MAD, 6 runs (130 atoms): 1,934 to 3,005 s each on 4 vCPUs (AMD EPYC).", "r²SCAN relaxation of the glass in our DFT code, 6 runs (130 atoms): 76 to 394 s each on 16 vCPUs (AMD EPYC, Intel Xeon).", "levels of the glass in our DFT code, once with HSE06 and twice with dielectric-dependent PBE0, 6 runs (130 atoms): 138 to 437 s each on 16 vCPUs (AMD EPYC, Intel Xeon).", "melt and quench of the insulator on the channel with PET-MAD, 10 runs (262 atoms): 598 to 1,761 s each on 16 vCPUs (AMD EPYC, Intel Xeon).", "r²SCAN relaxation of the stack in our DFT code, 10 runs (262 atoms): 193 to 485 s each on 16 vCPUs (Intel Xeon)."]}